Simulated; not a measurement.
{"title": "Diffusion of Cd through TaC, by C vacancies", "series": ["Cd in conducting carbides, on a non-metal's site", "Guests in TaC, on the C site"], "method": "Plane-wave PAW DFT in our DFT code, in a neutral periodic cell of the ideal crystal, of fixed size, at 0 K, with no zero-point energy or spin–orbit coupling. The learned potential PET-OMat-S 1.0 proposed starting structures, and gives none of the values. r²SCAN relaxed them with quicker settings: a 2×2×2 k-mesh, a smearing of 0.2 eV, coarser grids, larger cores for a host's late metals, and plane waves that fade out around 390 eV. r²SCAN's energies are single points at those structures, on a 5×5×5 mesh (interpolated from a coarser one) with that cutoff at 390 eV and a search for lower electronic and magnetic states, and are extrapolated from a smearing of 0.1 eV to none. PBEsol, RPBE and optB86b-vdW gave single points on the coarse mesh, with spin only where r²SCAN has moments and with those structures stretched to each one's own lattice, and take r²SCAN's correction for the mesh. Tantalum has 13 valence electrons.", "search": "The potential found 9 forms and tried 96 paths between them. r²SCAN then made 9 relaxations, screened the saddles that could matter by single points, and made 3 climbing-image elastic bands, from bent starts. No saddle's vibrations were calculated. The search allows one vacancy, within 5.7 Å of the guest, and at most one host atom on a wrong site, so it leaves out clusters of vacancies. This is diffusion through the perfect lattice, while in a real film grain boundaries are often much faster.", "definitions": "The migration barrier is the highest saddle of the lowest path found on which the guest can travel without end, over the defect's lowest form. The pair has to travel as a whole, so the vacancy must also get round the guest, or leave it and come back. A binding energy is positive where the two attract. The activation energies are the highest saddle over the lone guest on its site, with and without the cost of making the vacancy, and hold at low temperature while few guests are paired. But where a vacancy costs less than the binding energy, most guests on these sites are paired in equilibrium, so the one with equilibrium vacancies counts from the pair, and equals the migration barrier. Clusters aren't allowed for. A guest that prefers another sort of site has to pay that difference too. A removed host atom goes to a reservoir at either of two limits. Each is where the host meets that pure element (body-centred cubic Ta; diamond) or, if that comes first, where the other element's vacancies cost nothing. Each method has its own limits, which are named as in r²SCAN. These are outer bounds, which ignore antisites, the host's other compounds and any that the guest would form. A relaxation volume is by how much the defect would swell a free crystal, and directions are on the conventional cell's three axes.", "known_errors": "Against measurements, the main method's activation energies with equilibrium vacancies, taken at a pure element's chemical potential or midway between the two and not at these records' narrower limits, were 51% off on average (2.25 eV, and at worst 101% too high, for Mo in MoSi₂) for 10 cases in TiC, ZrC, NbC, NiAl, MoSi₂, TiSi₂, CoSi₂ and TiN, and 9 were too high. That misses our mark for the values. The other functionals erred alike. The cell's size and the search's limits explain a part. The rest, which wasn't tested, is probably that real samples are off stoichiometry, and diffuse by clusters of defects or along boundaries. So diffusion in a real film may be many decades faster. The barrier wasn't checked apart from the other terms. In tests, a final mesh 1.6 times as dense moved 9 barriers by 0.01 eV on average (0.4% of their size, and 0.03 eV at most), and 21 vacancies' formation energies by 0.03 eV on average (1.4% of their size, and 0.13 eV at most). Cells of twice the size moved 14 barriers by 0.09 eV on average (3.0% of their size, and 0.39 eV at most), and 12 vacancies' formation energies by 0.07 eV on average (2.3% of their size, and 0.29 eV at most). VASP in our DFT code's place moved 7 barriers by 0.01 eV on average (0.3% of their size, and 0.02 eV at most), and 4 vacancies' formation energies by 0.01 eV on average (0.3% of their size, and 0.02 eV at most). The search can miss a lower path or form. Of 53 routes that a test searched again, twice as hard and with other potentials, 4 ended with a saddle or a resting form over 0.1 eV lower, and 2 with one that much higher, by up to 23% of the barrier. Binding energies are less sure in proportion. The denser mesh moved 7 of them by 0.03 eV on average (9% of their size, and 0.06 eV at most), and the larger cells moved 10 by 0.04 eV (10%, and 0.14 eV at most).", "host": {"name": "TaC", "structure": "rock salt", "space_group": "Fm-3m (225)", "r²SCAN lattice constants, Å": [4.462, 4.462, 4.462], "r²SCAN bulk modulus, GPa": 336, "supercell": "128 sites, at least 12.62 Å from their images", "formation energy, eV per atom": {"r²SCAN": -0.74, "PBEsol": -0.68, "RPBE": -0.65, "optB86b-vdW": -0.7}, "r²SCAN mean Bader charges, e": {"Ta": 2.01, "C": -2.01}, "r²SCAN chemical potentials, in eV from the pure elements'": {"Ta-rich (where C vacancies cost nothing)": {"Ta": -0.85, "C": -0.63}, "C-rich": {"Ta": -1.48, "C": 0.0}}}, "values": {"migration barrier, eV": {"r²SCAN": 3.12, "PBEsol": 3.16, "RPBE": 2.91, "optB86b-vdW": 3.14}, "vacancy's formation energy, eV": {"against pure C": {"r²SCAN": 0.63, "PBEsol": 0.43, "RPBE": 0.42, "optB86b-vdW": 0.6}, "Ta-rich (where C vacancies cost nothing)": {"r²SCAN": 0.0, "PBEsol": 0.0, "RPBE": 0.0, "optB86b-vdW": 0.0}, "C-rich": {"r²SCAN": 0.63, "PBEsol": 0.43, "RPBE": 0.42, "optB86b-vdW": 0.6}}, "activation energy with equilibrium vacancies, eV": {"Ta-rich (where C vacancies cost nothing)": {"r²SCAN": 3.12, "PBEsol": 3.16, "RPBE": 2.91, "optB86b-vdW": 3.14}, "C-rich": {"r²SCAN": 3.63, "PBEsol": 3.5, "RPBE": 3.22, "optB86b-vdW": 3.62}}, "binding energy of the lowest pair, eV": {"r²SCAN": 0.11, "PBEsol": 0.09, "RPBE": 0.11, "optB86b-vdW": 0.11}, "activation energy at a fixed concentration of vacancies, eV": {"r²SCAN": 3.0, "PBEsol": 3.07, "RPBE": 2.8, "optB86b-vdW": 3.03}, "r²SCAN binding energy of a pair 5.46 Å apart, eV": 0.09, "the path's highest hop that moves the guest": {"in which": "the guest moves 3.0 Å", "its top over the lowest pair, eV": {"r²SCAN": 2.91, "PBEsol": 3.07, "RPBE": 2.83, "optB86b-vdW": 3.05}}, "directions": "That barrier is for travel in all three dimensions.", "agreement": "r²SCAN, PBEsol, RPBE and optB86b-vdW put the migration barrier from 2.91 to 3.16 eV, a spread of 8% of r²SCAN's value."}, "rates": {"about": "Each is log₁₀ of a rate in s⁻¹, as ν exp(−E/kT) with that functional's energy. ν is 11 THz, the frequency in a sine-shaped well of the limiting hop's r²SCAN height, length and mass. That leaves out the entropy and the number of equivalent hops, which can add two or more decades, and an error of 0.1 eV is 0.75 decades at 400 °C.", "one pair's passages over the highest saddle": {"100 °C": {"r²SCAN": -29.1, "PBEsol": -29.6, "RPBE": -26.3, "optB86b-vdW": -29.4}, "400 °C": {"r²SCAN": -10.3, "PBEsol": -10.6, "RPBE": -8.8, "optB86b-vdW": -10.5}, "800 °C": {"r²SCAN": -1.6, "PBEsol": -1.8, "RPBE": -0.6, "optB86b-vdW": -1.7}}}, "the lowest form, in r²SCAN": {"form": "The guest is on a site of C, 0.08 Å from its centre. Empty site: C (4.4 Å from the guest).", "guest's nearest atoms' distances, Å": {"Ta": [2.51, 2.51, 2.51, 2.51, 2.51, 2.55], "C": [3.12, 3.12, 3.12, 3.12, 3.16, 3.16, 3.16, 3.16, 3.22, 3.22, 3.22, 3.22]}, "guest's Bader charge, e": -0.64, "guest's Bader volume, Å³": 16.3, "guest's moment, μB": 0.0, "relaxation volume, Å³": 13.3, "atoms around the guest (x y z from it, Å)": "Ta 2.51 0.00 0.00; Ta -0.08 -2.51 0.00; Ta -0.08 0.00 -2.51; Ta -0.08 0.00 2.51; Ta -0.08 2.51 0.00; Ta -2.55 0.00 0.00; C 2.17 0.00 2.24; C 2.17 2.24 0.00; C 2.17 -2.24 0.00; C 2.17 0.00 -2.24; C -0.07 2.24 2.23; C -0.07 -2.24 -2.24; C -0.07 -2.24 2.24; C -0.07 2.24 -2.24; C -2.31 -2.25 0.00; C -2.31 0.00 -2.25; C -2.31 0.00 2.25; C -2.31 2.25 0.00"}, "the highest saddle, in r²SCAN": {"on a hop in which": "an atom of C moves 3.15 Å", "that atom's nearest atoms' distances, Å": {"Ta": [2.01, 2.02, 2.14, 2.49], "Cd": [2.12], "C": [2.43]}, "guest's nearest atoms' distances, Å": {"C": [2.12], "Ta": [2.49, 2.49, 2.51, 2.52, 2.55, 2.55]}, "guest's Bader charge, e": -0.43, "guest's Bader volume, Å³": 15.3, "guest's moment, μB": 0.0, "relaxation volume, Å³": 20.2, "atoms around the guest (x y z from it, Å)": "C -0.86 -1.27 -1.46; Ta -0.03 2.49 0.03; Ta 2.49 -0.03 0.02; Ta -0.04 -0.03 2.51; Ta -2.52 -0.12 0.01; Ta -0.07 -2.55 0.07; Ta 0.09 0.14 -2.55; C 2.21 2.21 0.01; C 2.17 -2.26 -0.01; C -2.26 2.17 -0.01; C 2.20 -0.03 2.24; C -0.04 2.20 2.24; C 2.20 -0.02 -2.25; C -2.28 -0.05 2.21; C -0.02 2.25 -2.25; C -0.04 -2.28 2.24; C -2.38 -2.37 0.10"}, "path": {"about": "Energies here are r²SCAN's with the quicker settings, over form A, which is the lowest with the final ones. These hops can be repeated without end, and each round advances the guest by 1.58 Å along [1 0 1] on average.", "forms": {"A": {"energy, eV": 0.0, "form": "The guest is on a site of C, 0.08 Å from its centre. Empty site: C (4.4 Å from the guest)."}, "B": {"energy, eV": 0.1, "form": "The guest is on a site of C, 0.08 Å from its centre. Empty site: C (3.1 Å from the guest)."}}, "hops": [{"from": "B", "to": "B", "in which": "an atom of C moves 3.15 Å", "top, eV": 3.06}, {"from": "B", "to": "B", "in which": "the guest moves 3.0 Å", "top, eV": 2.78}]}, "run_times": ["r²SCAN relaxation of the perfect supercell, in our DFT code (128 atoms): 65 s on 16 vCPUs (AMD EPYC).", "r²SCAN single points at the full cutoff, on the fine mesh with a search for lower electronic states, and on the coarse mesh, in our DFT code, 2 runs (127 to 128 atoms): 639 to 843 s each on 16 vCPUs (AMD EPYC).", "single points in PBEsol, RPBE, optB86b-vdW, in our DFT code, 2 runs (127 to 128 atoms): 100 s each on 8 vCPUs (AMD EPYC).", "relaxations of a reference crystal or molecule in each functional, in our DFT code, 8 runs (1 to 8 atoms): 4 to 20 s each on 8 vCPUs (AMD EPYC, AMD EPYC 9755, Intel Xeon 6975P-C).", "a search for forms and paths with the learned potential PET-OMat-S 1.0, which only proposes structures (127 atoms): 1,414 s on 8 vCPUs (AMD EPYC).", "a stretch of the search for the lowest path, which is many r²SCAN relaxations and elastic bands, in our DFT code (127 atoms): 78 s on one H100.", "r²SCAN single points at the full cutoff, on the fine mesh with a search for lower electronic states, and on the coarse mesh, in our DFT code, 6 runs (127 to 128 atoms): 31 to 43 s each on one H100.", "single points in PBEsol, RPBE, optB86b-vdW, in our DFT code, 2 runs (127 to 128 atoms): 15 to 31 s each on one H100.", "a search for single sites' forms with the learned potential PET-OMat-S 1.0, which only proposes structures, 2 runs (127 to 128 atoms): 104 to 240 s each on 4 vCPUs (AMD EPYC, Intel Xeon).", "r²SCAN relaxations of one site, in our DFT code, 2 runs (127 to 128 atoms): 63 to 132 s each on 8 vCPUs (AMD EPYC, AMD EPYC 9755)."]}